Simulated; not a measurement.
{"formula": "FeGeSe", "space_group": "P2_1/c", "property": "Mössbauer parameters", "of": {"nucleus": "57Fe"}, "method": {"name": "r²SCAN", "program": "dft", "known_error": "In our tests its isomer shifts missed 37 measured ones by 0.07 mm/s on average, and its splittings were typically a quarter off, but far more in FeSi, FeP and FeSe and where d orbitals are nearly degenerate."}, "notes": ["The parameters are for atoms at rest. Velocities are for the γ ray of 14.41 keV. The splitting has the sign of eQVzz, for the excited level's tabulated quadrupole moment Q of +160 mb (Stone, IAEA, INDC(NDS)-0833, 2021).", "The isomer shift is against α-iron, at room temperature, from the density at the nucleus by a straight line that is fitted to the measured shifts of 37 sites.", "Where the asymmetry is near 1, the signs and Vzz's axis say little."], "values": {"sites": {"Fe": {"isomer_shift_mm_per_s": 0.34, "quadrupole_splitting_mm_per_s": 1.63, "Vzz_1e21_V_per_m2": 8.59, "asymmetry": 0.95, "Vzz_axis": "along a"}}}, "structure": {"cell": {"a": 5.797, "b": 6.03, "c": 6.027, "beta": 118.43}, "sites": [["Fe", "4e", 0.2403, 0.005, 0.4981], ["Ge", "4e", 0.3467, 0.6571, 0.6946], ["Se", "4e", 0.1599, 0.1252, 0.8251]], "relaxed_in": "r²SCAN", "starting_structure": "a calculated one from the Alexandria database"}, "ground_state": {"method": "r²SCAN", "program": "dft", "energy_above_hull_meV_per_atom": 215, "magnetic_order": "none"}, "notes_on_the_results": {"notes": ["By Löwdin's projections, Fe's d orbitals hold 7.05 electrons, and dxy + dx²−y² − (dxz + dyz)/2 − dz² is +0.24, with z along the axis of Vzz. These counts move charge from anions to cations, so they compare only between sites with like neighbours, and to about 0.03 electron. A positive imbalance makes Vzz more positive, but uneven p orbitals, which aren't counted, often outweigh it.", "The remaining notes are on the crystal's structure and ground state.", "At its size, the gap in r²SCAN is typically 20 to 40% too narrow, by our tests, and can be under half the real one."]}, "run_times": {"this_property": ["r²SCAN single point with electric field gradients (12 atoms, 220 k-points): 27 s on 4 vCPUs (AMD EPYC).", "r²SCAN single point (12 atoms, 220 k-points): 39 s on 4 vCPUs (AMD EPYC).", "Together these used 4.4 vCPU-minutes."]}}